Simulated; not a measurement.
{"series": "Ni(CH3)Cl* + H* → NiCl* + CH4*, on the clean faces of conductors", "what_changes": "the face", "about": "These values are gathered from the members' own records, and the series may have further members that aren't given here. A pair of members is compared in the methods that have both. The methods disagree on it if two put it in opposite orders, each by more than any stated margin, and it's otherwise too close to tell if one is within that margin. Signs are counted likewise. A percentage is null where the mean size is within the margin. Agreement between methods doesn't show that they're right.", "quantities": [{"quantity": "the reaction's energy, in eV", "methods_and_checks": ["Plane-wave PAW DFT. rev-vdW-DF2 made the structures and vibrations, from starts that learned potentials proposed, and r²SCAN+rVV10, optB88-vdW and RPBE are single points on those structures. optB88-vdW is close kin to rev-vdW-DF2, so their agreement shows little, and RPBE has no dispersion, so it binds large fragments too weakly. A star marks what is adsorbed. Each fragment is alone in its cell on a clean face, where a film that grows is crowded and rough. Energies are electronic, with no zero-point energy unless they say so. Against 9 binding energies of H, O and small molecules on Ru, Rh and Ir, derived from measurements, the mean absolute error was 0.33 eV (29% of the mean size) in rev-vdW-DF2, 0.49 (43%) in r²SCAN+rVV10, 0.33 (29%) in optB88-vdW and 0.29 (25%) in RPBE. In rev-vdW-DF2, all of them were too strong. RPBE's error is mostly that of NH₃ and two alkanes, which it binds too weakly or not at all. In rev-vdW-DF2, 7 differences between them of over 0.2 eV (0.61 on average) were 25% off, and 100% had the right sign. So rev-vdW-DF2 missed our pass mark (0.2 eV and 25%, with differences under 50% off and 85% right in sign). Trends between faces are barely tested. No measured case had a halogen, a precursor or a large ligand, or was on Mo or a compound. In all 26 whole reactions that were checked against tabulated enthalpies (of metal halides, carbonyls and RuO₄), all four methods put the way from the gaseous precursor to the film too far uphill, by a mean 1.6 to 1.9 eV a molecule (47% to 57% of the mean size). Their spread doesn't show this error, and how it's shared among the steps is unknown."], "members": [{"member": "Ni(111)", "rev-vdW-DF2": 0.28, "r²SCAN+rVV10": 0.3, "optB88-vdW": 0.16, "RPBE": -0.19}, {"member": "NiAl(100)", "rev-vdW-DF2": 0.53, "r²SCAN+rVV10": 0.72, "optB88-vdW": 0.54, "RPBE": 0.13}, {"member": "NiAl(110)", "rev-vdW-DF2": -0.23, "r²SCAN+rVV10": 0.0, "optB88-vdW": -0.33, "RPBE": -0.58}, {"member": "Ni₂Al₃(10-11)", "rev-vdW-DF2": 0.11, "r²SCAN+rVV10": 0.25, "optB88-vdW": 0.14, "RPBE": -0.12}], "agreement": {"margin": 0.05, "all methods but RPBE": {"on_each_member's_sign": {"agree": 3, "disagree": 0, "too_close_to_tell": 1}, "on_each_pair's_order": {"agree": 5, "disagree": 0, "too_close_to_tell": 1}}, "all methods": {"on_each_member's_sign": {"agree": 1, "disagree": 2, "too_close_to_tell": 1}, "on_each_pair's_order": {"agree": 5, "disagree": 1}}, "r²SCAN+rVV10 against rev-vdW-DF2": {"on_each_member's_sign": {"agree": 3, "disagree": 0, "too_close_to_tell": 1}, "on_each_pair's_order": {"agree": 5, "disagree": 0, "too_close_to_tell": 1}, "mean_difference": 0.145, "mean_absolute_difference_as_percent_of_the_mean_size": 50.4, "mean_absolute_difference_in_changes_between_members_as_percent_of_their_mean_size": 27.8}, "optB88-vdW against rev-vdW-DF2": {"on_each_member's_sign": {"agree": 4, "disagree": 0}, "on_each_pair's_order": {"agree": 5, "disagree": 0, "too_close_to_tell": 1}, "mean_difference": -0.045, "mean_absolute_difference_as_percent_of_the_mean_size": 22.6, "mean_absolute_difference_in_changes_between_members_as_percent_of_their_mean_size": 22.9}, "RPBE against rev-vdW-DF2": {"on_each_member's_sign": {"agree": 2, "disagree": 2}, "on_each_pair's_order": {"agree": 5, "disagree": 1}, "mean_difference": -0.362, "mean_absolute_difference_as_percent_of_the_mean_size": 126.1, "mean_absolute_difference_in_changes_between_members_as_percent_of_their_mean_size": 31.4}}}, {"quantity": "the barrier, as the rise from the reactants to the highest of them, the top and the products, in eV", "methods_and_checks": ["Plane-wave PAW DFT. rev-vdW-DF2 made the structures and vibrations, from starts that learned potentials proposed, and r²SCAN+rVV10, optB88-vdW and RPBE are single points on those structures. optB88-vdW is close kin to rev-vdW-DF2, so their agreement shows little, and RPBE has no dispersion, so it binds large fragments too weakly. A star marks what is adsorbed. Each fragment is alone in its cell on a clean face, where a film that grows is crowded and rough. Energies are electronic, with no zero-point energy unless they say so. Against 15 barriers of small molecules on Ru, Rh, Ir and NiAl, derived from measurements (three are those of functionals that match molecular beams, one of them RPBE), the mean absolute error was 0.41 eV (46% of the mean size) in rev-vdW-DF2, 0.50 (55%) in r²SCAN+rVV10, 0.35 (39%) in optB88-vdW and 0.16 (18%) in RPBE. On average rev-vdW-DF2 put the 7 from the gas 0.56 eV (77%) too low, the 5 splittings on the surface 0.29 eV (31%) too low and the 3 recombinations 0.28 eV (22%) too high. In rev-vdW-DF2, 29 differences between them of over 0.2 eV (0.87 on average) were 58% off, and 86% had the right sign. So rev-vdW-DF2 missed our pass mark (0.2 eV and 25%, with differences under 50% off and 85% right in sign). RPBE met it. Trends between faces are barely tested. No measured case had a halogen, a precursor or a large ligand, or was on Mo or a silicide. In all 26 whole reactions that were checked against tabulated enthalpies (of metal halides, carbonyls and RuO₄), all four methods put the way from the gaseous precursor to the film too far uphill, by a mean 1.6 to 1.9 eV a molecule (47% to 57% of the mean size). Their spread doesn't show this error, and how it's shared among the steps is unknown."], "members": [{"member": "Ni(111)", "rev-vdW-DF2": 0.58, "r²SCAN+rVV10": 0.61, "optB88-vdW": 0.55, "RPBE": 0.38}, {"member": "NiAl(100)", "rev-vdW-DF2": 1.1, "r²SCAN+rVV10": 1.15, "optB88-vdW": 1.18, "RPBE": 1.0}, {"member": "NiAl(110)", "rev-vdW-DF2": 0.4, "r²SCAN+rVV10": 0.48, "optB88-vdW": 0.4, "RPBE": 0.32}, {"member": "Ni₂Al₃(10-11)", "rev-vdW-DF2": 1.13, "r²SCAN+rVV10": 1.22, "optB88-vdW": 1.24, "RPBE": 1.12}], "agreement": {"margin": 0.05, "all methods but RPBE": {"on_each_member's_sign": {"agree": 4, "disagree": 0}, "on_each_pair's_order": {"agree": 5, "disagree": 0, "too_close_to_tell": 1}}, "all methods": {"on_each_member's_sign": {"agree": 4, "disagree": 0}, "on_each_pair's_order": {"agree": 5, "disagree": 0, "too_close_to_tell": 1}}, "r²SCAN+rVV10 against rev-vdW-DF2": {"on_each_member's_sign": {"agree": 4, "disagree": 0}, "on_each_pair's_order": {"agree": 5, "disagree": 0, "too_close_to_tell": 1}, "mean_difference": 0.0625, "mean_absolute_difference_as_percent_of_the_mean_size": 7.8, "mean_absolute_difference_in_changes_between_members_as_percent_of_their_mean_size": 7.7}, "optB88-vdW against rev-vdW-DF2": {"on_each_member's_sign": {"agree": 4, "disagree": 0}, "on_each_pair's_order": {"agree": 5, "disagree": 0, "too_close_to_tell": 1}, "mean_difference": 0.04, "mean_absolute_difference_as_percent_of_the_mean_size": 6.9, "mean_absolute_difference_in_changes_between_members_as_percent_of_their_mean_size": 18.5}, "RPBE against rev-vdW-DF2": {"on_each_member's_sign": {"agree": 4, "disagree": 0}, "on_each_pair's_order": {"agree": 5, "disagree": 0, "too_close_to_tell": 1}, "mean_difference": -0.0975, "mean_absolute_difference_as_percent_of_the_mean_size": 12.1, "mean_absolute_difference_in_changes_between_members_as_percent_of_their_mean_size": 21.8}}}]}